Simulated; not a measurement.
{"formula": "Mg2ZrTi", "space_group": "P4mm", "property": "optical response and colour of a metal", "method": {"name": "r²SCAN", "program": "dft", "known_error": "In our tests on 21 metals, its reflectance near 633 nm missed the measured one by 4 percentage points in the median, but by 19 to 28 in copper, TiN and AuAl₂, and in an earlier test by 38 in VN."}, "notes": ["The spectrum is that of independent particles, without local fields or spin–orbit coupling. The free electrons' damping isn't calculated, but taken as 0.1 eV. The transitions between bands are smeared by 0.1 eV, and their lifetimes, which would smooth peaks and dips, are left out.", "A reflectance is a flat surface's at normal incidence, and the colour is that of its mirror reflection in daylight. They and ε are means over polarisations. The film is free-standing and has that mean ε, and the sunlight is AM1.5G. The sphere is far smaller than the wavelength, and a value for a range is a mean over photon energy.", "These are the figures of the magnetic order that is given, and can change much with that order. The plasma energy and colour can be far off if the moments are false.", "The lowest plasmon is taken as the first energy at which ε₁ rises through zero with an ε₂ under 2, or under 5 if that zero is sharp. The strongest peak of energy loss can lie far higher. Over 8 eV ε₁ often grazes zero, so the plasmon can be many eV wide, and another zero could have counted. Its energy hasn't been tested against measurement."], "caution": "The crystal's structure or ground state is in some doubt; see the notes after the results.", "structure": {"cell": {"a": 2.989, "c": 9.547}, "sites": [["Mg", "1a", 0, 0, 0], ["Mg", "1b", 0.5, 0.5, 0.2584], ["Zr", "1a", 0, 0, 0.5293], ["Ti", "1b", 0.5, 0.5, 0.7489]], "relaxed_in": "r²SCAN", "starting_structure": "a calculated one from the Alexandria database"}, "values": {"unscreened_plasma_energy_of_free_electrons_eV": 3.68, "least_unscreened_plasma_energy_over_polarisations_eV": 2.76, "polarisation_of_plasmon_and_onset": "across c", "lowest_plasmon_eV": 12.67, "interband_onset_eV": null, "reflectance_percent": {"450 nm": 65, "550 nm": 63, "633 nm": 63, "650 nm": 63}, "permittivity_at_633_nm": {"ε1": -5.0, "ε2": 28}, "interband_ε2": {"0.5 eV": 38, "0.75 eV": 48, "1 eV": 44, "1.25 eV": 41, "1.5 eV": 38, "2 eV": 28, "3 eV": 15, "5 eV": 4.1}, "plasmonic_quality_−ε1/ε2_at_633_nm": 0.18, "colour_CIELAB": {"L*": 84, "a*": 0, "b*": -1, "C*": 1}, "sunlight_absorbed_by_an_opaque_piece_percent": 36, "daylight_through_a_10_nm_film_percent": 16, "width_of_hyperbolic_range_eV": 0.0, "absorption_of_a_small_sphere_in_water_um2_per_um3": {"400 to 700 nm": 12, "700 to 1350 nm": 3.6}, "mean_interband_ε2_from_800_to_2500_nm": 42}, "ground_state": {"method": "r²SCAN", "program": "dft", "energy_above_hull_meV_per_atom": 36, "magnetic_order": "ferromagnetic", "kind_of_order_is_decided_in_this_method": false}, "notes_on_the_results": {"notes": ["The free electrons' plasma energy is 3.68 eV (4.1 across c and 2.8 along c). The plasmon is given for light polarised across c, where the crystal conducts best. That polarisation's ε₁ first rises through zero at 0.58 eV, but with an ε₂ of 49 that is too damped to count as a plasmon. The lowest zero that is sharp, or has little loss, is the plasmon at 12.67 eV.", "Up to 8 eV, the mean ε₂ of the transitions between bands has a local peak of 48 at 0.8 eV. For light polarised across c, the ε₂ of the transitions between bands is already over 1 at 0.3 eV, the lowest energy that is looked at, so no onset is given. A clear window, in which it stays under 1 just above the plasmon, is looked for only where the plasmon lies under 5 eV.", "At 633 nm, depending on the polarisation, it reflects 61% across c and 66% along c, a contrast of 5 points.", "The absorption of a small sphere of it in water has no strong, clear peak between 0.5 and 5 eV, but rises to 121 μm² per μm³ by 5 eV. The sphere's plasmon needs ε₁ near −3.5 and a small ε₂.", "From 1.26 eV to 1.57 eV, ε₁ is negative for one polarisation and positive for another, and that is the widest of several such stretches. But to count as hyperbolic it has to be larger in size than ε₂ in both, and no such range is 0.05 eV wide. Within that stretch it comes nearest at 1.40 eV, where ε is −3.3 + 37i across c and 13 + 44i along c.", "The remaining notes are on the crystal's structure and ground state.", "The magnetic order is undecided, since the lowest states are too close to rank with confidence. DFT often gives a metal weak moments that the real one lacks, so this one's may not be real."]}, "run_times": {"this_property": ["r²SCAN single point with independent-particle optics (4 atoms, 2,592 k-points, 1,296-point k-mesh for the optics, 58 bands, k·p interpolation between the k-points, spin-polarised): 2.1 min on 4 vCPUs (AMD EPYC)."]}}